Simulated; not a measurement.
{"subject": "Diffusion of one Bi adatom at an A step (with a square microfacet) of Rh(111)", "series": ["Adatoms at an A step (with a square microfacet) of Rh(111), in which the adatom changes", "Bi adatoms at an A step (with a square microfacet) of metals' close-packed faces, in which the substrate's metal changes"], "substrate": "The cell has Rh₈₀ and one adatom, in 10.69 × 11.02 Å at 90°, and is 24.1 Å high. It was cut from the fcc crystal (a = 3.780 Å in PBEsol), with close-packed rows along x, and its lowest 40 atoms are held. The slab is the vicinal (3 2 2) face, whose straight steps have no kinks and lie only four or five rows apart. The clean slab was relaxed in each semilocal method, also from one random shake, which found nothing lower by over 0.02 eV. No other reconstruction was tried, whatever the real face does.", "method": {"PBEsol": "Plane-wave PAW in the DFT code, with a cutoff of 420 eV (the middle of a smooth one), 3 × 3 k-points centred on Γ, Gaussian smearing of 0.15 eV extrapolated to zero, and a dipole correction. Sites and saddles were run without spin, unless a test of each found a lower magnetic state. Each site and saddle is converged to 0.03 eV/Å on DFT's own forces, and each saddle's DFT curvature along its path is negative or nearly zero, unless a doubt says otherwise. Forces had an SCF tolerance of 1e-6 eV an atom, which is looser than the default. Each energy had the default, and the program's search for lower electronic states. In a magnetic slab that search keeps the order of the slab's moments.", "r²SCAN+rVV10": "Converged in the same way at its own lattice constant (+0.2%), with a cutoff of 450 eV. Its points began at PBEsol's, and it had no search of its own for other sites or paths.", "RPBE": "Converged in the same way at its own lattice constant (+1.9%), with a cutoff of 420 eV. Its points began at PBEsol's, and it had no search of its own for other sites or paths.", "search": "The learned potential PET-MAD-S v1.6.0, corrected to this case's 30 PBEsol points, proposed the structures. From 18 unlike places it found 8 sites and traced 5 paths between sites, and 5 exchanges with one surface atom, of which DFT followed the lowest if it came within about 0.6 eV of the hops. Every energy here is DFT's, but which sites a saddle joins, and the stability of each point in other directions, rest on that corrected potential.", "left_out": "The energies have no zero-point or thermal part, and no spin–orbit coupling. The cell is neutral, and the surface has no defects but those named."}, "known_errors": ["Against 5 measured barriers along steps, r²SCAN+rVV10's median error is 35% (0.27 eV), and against 10 measured Ehrlich–Schwoebel barriers it is 0.15 eV (120% of their mean size), with 0.68 eV the worst. PBEsol's are 39% and 136%, and RPBE's 30% and 98%. Always guessing the median measured value would err by 18% and 0.05 eV (44%), so both miss our marks. It was noticed afterwards that one measured descent probably counts from a trap at the step's brink. Counted so, r²SCAN+rVV10's median error falls to 0.10 eV (85%), which still misses. Real steps have kinks, at which descent can be easier. On flat faces, mostly of metals, r²SCAN+rVV10's barriers have a median error of 26% against 87 measurements, which misses our mark of 20%.", "Against 26 measured adsorption energies of metal atoms, nearly all on metals, r²SCAN+rVV10's median error is 26% (0.53 eV; always guessing the measured median gives 15%), and it binds too strongly in 21. That misses our mark of 10%.", "A harder search from other starts, begun on another potential, was made for 7 random cases of this sort (1 slower one had not ended, and may do worse). It changed none of 27 barriers by over 0.03 eV, and 1 more had a value in only one of the searches. Rearranged structures are only met by chance, and it met one over 0.1 eV below the usual search's lowest in none of those cases.", "In 4 random cases at steps, one more layer with a finer k-mesh and more vacuum changed barriers by a mean of 0.02 eV (4% of their mean size) and at most 0.05 eV, and adsorption energies by a mean of 0.01 eV (1% or less of their mean size) and at most 0.01 eV. It changed one case's Ehrlich–Schwoebel barriers by more, from +0.09 to -0.06 eV by a hop, and from -0.07 to -0.16 by exchange. Wider terraces weren't tried. "], "meanings": "An adsorption energy is from the clean slab and the free atom, and is negative where the atom binds. The terrace's hop runs along the step, between the first and second rows behind the edge's own. A barrier for descending counts from the lowest site at the brink, or from the terrace's if the brink has none. An Ehrlich–Schwoebel barrier is the descent's saddle less that of the terrace's hop. In an exchange the adatom takes the place of an atom of the edge, and pushes it out to the step's foot. Exchange on the terrace and along the foot isn't covered, though on some (100) faces it is the terrace's easier move.", "doubts": ["Some of these results are doubtful; see the notes after them."], "energies_eV": {"barrier for hopping on the terrace": {"PBEsol": 0.176, "r²SCAN+rVV10": 0.195, "RPBE": 0.167}, "barrier for hopping along the step's foot": {"PBEsol": 0.444, "r²SCAN+rVV10": 0.436, "RPBE": 0.398}, "barrier for descending by a hop": {"PBEsol": 0.54, "r²SCAN+rVV10": 0.53, "RPBE": 0.45}, "Ehrlich–Schwoebel barrier, by a hop": {"PBEsol": 0.456, "r²SCAN+rVV10": 0.486, "RPBE": 0.373}, "barrier for descending by exchange": {"PBEsol": 0.817, "r²SCAN+rVV10": 0.744, "RPBE": 0.702}, "Ehrlich–Schwoebel barrier, by exchange": {"PBEsol": 0.733, "r²SCAN+rVV10": 0.701, "RPBE": 0.626}, "energy at the step's foot, from the terrace": {"PBEsol": -0.969, "r²SCAN+rVV10": -0.929, "RPBE": -0.757}, "adsorption energy at the step's foot": {"PBEsol": -5.602, "r²SCAN+rVV10": -5.3, "RPBE": -4.39}}, "agreement_between_methods": ["The barrier for hopping along the step's foot spans 0.046 eV among these 3 methods, or 11% of their mean size.", "The adsorption energy at the step's foot spans 1.212 eV among these 3 methods, or 24% of their mean size.", "Of descent by a hop and descent by exchange, descent by a hop is lower in PBEsol, r²SCAN+rVV10 and RPBE.", "They agree on the sign of each energy that more than one of them gives."], "rates_per_second": {"about": "At 25, 100, 250 and 400 °C, for crossing one copy of that saddle from the site that its barrier counts from, by transition-state theory with no tunnelling or recrossing. Every method takes PBEsol's prefactors, which treat the adatom alone, on a held slab, as a quantum harmonic oscillator. The prefactors haven't been checked against measurements, and an error of 0.1 eV in a barrier changes a rate 49-fold at 25 °C and 5.6-fold at 400 °C.", "hopping on the terrace": {"prefactor": "1.3e12, 1.3e12, 1.3e12, 1.3e12 (from vibrations of 1.7, 1.8 and 4.1 THz at the site, and 2.3 and 4.1 THz across the saddle)", "note": "The barrier is under 3 kT from 400 °C in RPBE. The motion is then no longer by separate hops, and the rate is only a scale.", "PBEsol": "1.4e9, 5.6e9, 2.7e10, 6.5e10", "r²SCAN+rVV10": "6.8e8, 3.1e9, 1.8e10, 4.7e10", "RPBE": "2.0e9, 7.5e9, 3.3e10, 7.5e10", "fastest_over_slowest": "3, 2.4, 1.9, 1.6"}, "hopping along the step's foot": {"prefactor": "2.0e12, 2.0e12, 2.0e12, 2.0e12 (from vibrations of 1.8, 2.5 and 3.3 THz at the site, and 2.1 and 3.7 THz across the saddle)", "PBEsol": "6.2e4, 2.0e6, 1.0e8, 9.4e8", "r²SCAN+rVV10": "8.5e4, 2.6e6, 1.2e8, 1.1e9", "RPBE": "3.7e5, 8.4e6, 2.9e8, 2.1e9", "fastest_over_slowest": "6, 4.2, 2.8, 2.2"}, "descending by a hop": {"prefactor": "1.3e12, 1.3e12, 1.3e12, 1.3e12 (from vibrations of 1.6, 1.7 and 4.1 THz at the site, and 2.2 and 4.1 THz across the saddle)", "PBEsol": "9.5e2, 6.5e4, 8.0e6, 1.1e8", "r²SCAN+rVV10": "1.4e3, 8.8e4, 1.0e7, 1.4e8", "RPBE": "3.1e4, 1.1e6, 5.9e7, 5.4e8", "fastest_over_slowest": "33, 16, 7.4, 4.7"}, "descending by exchange": {"prefactor": "1.3e12, 1.3e12, 1.3e12, 1.3e12 (assumed to be that for hopping on the terrace, so these rates may be tenfold off or more)", "PBEsol": "2.1e-2, 1.2e1, 1.8e4, 1.0e6", "r²SCAN+rVV10": "3.6e-1, 1.2e2, 9.1e4, 3.6e6", "RPBE": "1.8e0, 4.4e2, 2.3e5, 7.4e6", "fastest_over_slowest": "88, 36, 13, 7.3"}}, "sites_and_saddles_in_PBEsol": {"terrace site": {"nearest_neighbours_A": "3 Rh at 2.65", "distance_beyond_the_edge's_row_A": -3.77, "height_over_the_edge's_row_A": 2.22, "most_displaced_atom_of_the_slab": "Rh, by 0.07 Å", "adatom's_Bader_charge_e": 0.48, "adatom's_Hirshfeld_moment_muB": 0.0, "change_in_the_work_function_eV": -0.37, "atoms_around_the_adatom_A": "Bi 0.00 0.00 0.00; Rh -1.37 0.34 -2.24; Rh 1.37 0.34 -2.24; Rh 0.00 -1.97 -1.78; Rh -2.69 -1.94 -1.81; Rh 2.70 -1.94 -1.81; Rh 0.00 2.64 -2.72"}, "saddle on the terrace": {"energy_over_the_terrace_site_eV": 0.176, "nearest_neighbours_A": "2 Rh at 2.58, 1 Rh at 3.10", "distance_beyond_the_edge's_row_A": -3.37, "height_over_the_edge's_row_A": 2.21, "most_displaced_atom_of_the_slab": "Rh, by 0.10 Å", "adatom's_Bader_charge_e": 0.47, "adatom's_Hirshfeld_moment_muB": 0.0, "change_in_the_work_function_eV": -0.38, "adatom's_rough_share_of_the_motion_along_the_path": 0.92, "atoms_around_the_adatom_A": "Bi 0.00 0.00 0.00; Rh -0.70 0.79 -2.36; Rh 0.72 -1.61 -1.89; Rh -2.00 -1.52 -1.82; Rh 2.00 0.72 -2.27; Rh -0.67 -3.78 -1.50; Rh -3.36 0.72 -2.34; Rh 3.37 -1.54 -1.89; Rh 0.67 3.02 -2.79"}, "site at the brink": {"energy_over_the_terrace_site_eV": 0.091, "nearest_neighbours_A": "2 Rh at 2.65, 1 Rh at 2.67", "distance_beyond_the_edge's_row_A": -1.44, "height_over_the_edge's_row_A": 2.2, "most_displaced_atom_of_the_slab": "Rh, by 0.07 Å", "adatom's_Bader_charge_e": 0.44, "adatom's_Hirshfeld_moment_muB": 0.0, "change_in_the_work_function_eV": -0.37, "atoms_around_the_adatom_A": "Bi 0.00 0.00 0.00; Rh -1.37 0.37 -2.23; Rh 1.37 0.37 -2.23; Rh 0.00 -1.91 -1.86; Rh 0.00 2.63 -2.70; Rh -2.70 -1.86 -1.85; Rh 2.70 -1.86 -1.85"}, "saddle of the descent by a hop": {"energy_over_the_terrace_site_eV": 0.632, "nearest_neighbours_A": "2 Rh at 2.55", "distance_beyond_the_edge's_row_A": 0.96, "height_over_the_edge's_row_A": 1.98, "most_displaced_atom_of_the_slab": "Rh, by 0.05 Å", "adatom's_Bader_charge_e": 0.41, "adatom's_Hirshfeld_moment_muB": 0.0, "change_in_the_work_function_eV": -0.37, "adatom's_rough_share_of_the_motion_along_the_path": 0.99, "atoms_around_the_adatom_A": "Bi 0.00 0.00 0.00; Rh 1.37 0.54 -2.09; Rh -1.36 0.54 -2.09; Rh 0.00 2.78 -2.52; Rh 1.34 -1.49 -3.79; Rh -1.34 -1.49 -3.79"}, "saddle of the descent by exchange": {"energy_over_the_terrace_site_eV": 0.909, "nearest_neighbours_A": "1 Rh at 2.60, 1 Rh at 2.62, 1 Rh at 2.84, 1 Rh at 2.85", "distance_beyond_the_edge's_row_A": -0.59, "height_over_the_edge's_row_A": 1.67, "most_displaced_atom_of_the_slab": "Rh, by 1.31 Å, with its neighbours 1 Rh at 2.39, 1 Rh at 2.43, 1 Bi at 2.60, 1 Rh at 2.76 Å", "adatom's_Bader_charge_e": 0.39, "adatom's_Hirshfeld_moment_muB": 0.0, "change_in_the_work_function_eV": -0.26, "adatom's_rough_share_of_the_motion_along_the_path": 0.27, "atoms_around_the_adatom_A": "Bi 0.00 0.00 0.00; Rh 1.04 -2.00 -1.29; Rh -1.02 1.42 -1.95; Rh 1.68 1.32 -1.87; Rh -2.27 -0.92 -1.46; Rh 3.19 -0.86 -1.46; Rh -0.98 -0.67 -3.70; Rh 1.66 -0.69 -3.64"}, "site at the step's foot": {"energy_over_the_terrace_site_eV": -0.969, "nearest_neighbours_A": "2 Rh at 2.77, 3 Rh at 2.78", "distance_beyond_the_edge's_row_A": 2.42, "height_over_the_edge's_row_A": 0.23, "most_displaced_atom_of_the_slab": "Rh, by 0.06 Å", "adatom's_Bader_charge_e": 0.48, "adatom's_Hirshfeld_moment_muB": 0.0, "change_in_the_work_function_eV": -0.19, "atoms_around_the_adatom_A": "Bi 0.00 0.00 0.00; Rh -1.37 0.30 -2.39; Rh 1.37 0.30 -2.39; Rh 0.00 -1.98 -1.95; Rh -1.35 2.34 -0.68; Rh 1.35 2.34 -0.68; Rh 0.00 2.56 -2.90; Rh -2.69 -1.97 -1.99; Rh 2.69 -1.97 -1.99"}, "saddle along the step's foot": {"energy_over_the_terrace_site_eV": -0.525, "nearest_neighbours_A": "1 Rh at 2.62, 1 Rh at 2.72, 1 Rh at 2.82, 1 Rh at 2.94", "distance_beyond_the_edge's_row_A": 2.84, "height_over_the_edge's_row_A": 0.16, "most_displaced_atom_of_the_slab": "Rh, by 0.13 Å", "adatom's_Bader_charge_e": 0.49, "adatom's_Hirshfeld_moment_muB": 0.0, "change_in_the_work_function_eV": -0.21, "adatom's_rough_share_of_the_motion_along_the_path": 0.97, "atoms_around_the_adatom_A": "Bi 0.00 0.00 0.00; Rh -0.30 0.76 -2.49; Rh 1.09 -1.55 -1.96; Rh -0.29 2.72 -0.70; Rh -1.62 -1.52 -1.93; Rh 2.41 0.72 -2.36; Rh 2.39 2.73 -0.70; Rh -2.97 0.73 -2.37; Rh -2.96 2.74 -0.71; Rh -0.28 -3.83 -1.55"}}, "clean_surface": {"work_function_eV": {"PBEsol": 5.1, "r²SCAN+rVV10": 5.03, "RPBE": 4.79}, "largest_Hirshfeld_moment_of_an_atom_muB": {"PBEsol": 0.0, "r²SCAN+rVV10": 0.74, "RPBE": 0.0}}, "free_atom": {"moment_muB": {"PBEsol": 3.0, "r²SCAN+rVV10": 3.0, "RPBE": 3.0}}, "notes_on_the_results": {"doubts": ["The clean slab is magnetic in r²SCAN+rVV10 (up to 0.74 μB on an atom), but not in PBEsol and RPBE. That magnetism may be an error of the functional, which its values then carry."]}, "run_times": ["r²SCAN+rVV10 relaxation of a bulk metal in the DFT code (1 atoms): 9 s on 8 vCPUs (AMD EPYC).", "r²SCAN+rVV10 relaxation of a clean slab (80 atoms): 2,381 s on 16 vCPUs (AMD EPYC).", "PBEsol relaxation of a bulk metal in the DFT code (1 atoms): 8 s on 8 vCPUs (AMD EPYC).", "PBEsol relaxation of a clean slab, 2 runs (80 atoms): 177 to 420 s each on 16 vCPUs (AMD EPYC).", "search for sites and paths on the learned potential PET-MAD-S v1.6.0 (81 atoms): 480 s on 8 vCPUs (Intel Xeon).", "PBEsol single points that steer the search in the DFT code, 4 runs (81 atoms): 15 to 19 s each on one H100.", "search for sites and paths on the learned potential PET-MAD-S v1.6.0, corrected to the DFT points so far, 3 runs (81 atoms): 432 to 532 s each on 8 vCPUs (AMD EPYC).", "PBEsol points that settle a minimum, and its search for lower states, in the DFT code, 4 runs (81 atoms): 33 to 40 s each on one H100.", "PBEsol points that settle a saddle, and its search for lower states, in the DFT code, 4 runs (81 atoms): 34 to 54 s each on one H100.", "PBEsol single point of a clean slab, with the search for lower states, in the DFT code (80 atoms): 501 s on 16 vCPUs (AMD EPYC).", "PBEsol states of a free atom in the DFT code (1 atoms): 13 s on 8 vCPUs (AMD EPYC).", "PBEsol single points for the adatom's vibrations in the DFT code, 6 runs (81 atoms): 19 to 33 s each on one H100.", "r²SCAN+rVV10 single point of a clean slab, with the search for lower states, in the DFT code (80 atoms): 631 s on 16 vCPUs (AMD EPYC).", "r²SCAN+rVV10 states of a free atom in the DFT code (1 atoms): 44 s on 8 vCPUs (AMD EPYC).", "r²SCAN+rVV10 points that settle a minimum, and its search for lower states, in the DFT code, 3 runs (81 atoms): 43 to 78 s each on one H100.", "r²SCAN+rVV10 points that settle a saddle, and its search for lower states, in the DFT code, 4 runs (81 atoms): 49 to 67 s each on one H100.", "RPBE relaxation of a bulk metal in the DFT code (1 atoms): 8 s on 8 vCPUs (AMD EPYC).", "RPBE relaxation of a clean slab, 2 runs (80 atoms): 194 to 525 s each on 16 vCPUs (AMD EPYC).", "RPBE single point of a clean slab, with the search for lower states, in the DFT code (80 atoms): 476 s on 16 vCPUs (AMD EPYC).", "RPBE states of a free atom in the DFT code (1 atoms): 14 s on 8 vCPUs (AMD EPYC).", "RPBE points that settle a minimum, and its search for lower states, in the DFT code, 3 runs (81 atoms): 33 to 65 s each on one H100.", "RPBE points that settle a saddle, and its search for lower states, in the DFT code, 4 runs (81 atoms): 35 to 58 s each on one H100."]}